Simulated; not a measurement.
{"property": "adsorption energy", "adsorbate": "Hhfac", "adsorbate_name": "hexafluoroacetylacetone (enol)", "adsorbate_formula": "C5H2F6O2", "surface": "bare Al(111)", "series": ["Adsorption of Hhfac on the close-packed faces of bare metals, changing the metal"], "definition": "The energy of the slab with one adsorbate, less those of the relaxed clean slab and the free adsorbate, so that a negative one means binding. It has no zero-point, thermal or spin–orbit term.", "method": "Plane-wave PAW DFT in our DFT code, with a dipole correction and Gaussian smearing of 0.2 eV, extrapolated to none. r²SCAN+rVV10 relaxed the slabs at a cutoff of 570 eV with a shifted 2×2 mesh, and their energies are single points with a Γ-centred 3×3 mesh. rev-vdW-DF2 and vdW-DF2 each relaxed the lowest structure and its references again, with no search of its own (so a looser form may be lower in it) and with the slab scaled to its own lattice, at 510 eV (570 for vdW-DF2). VASP 6.6.1 repeated the main single points at 600 eV, from two starts of the spins and with a free moment. Its slabs had real-space projectors, and each of their starts began with a rough run in RPBE. The free adsorbate is in a box, at Γ with 0.01 eV of smearing, relaxed from a conformer that the learned potential OrbMol chose. Our DFT code's cutoffs are the middle of a smooth edge, and its single points have its search for lower electronic states. The slab's runs have no spin.", "slab": "The slab was cut from the bulk crystal, with 4 atomic layers. The lowest 2 are held at the bulk's places. Its cell has 64 Al, and one adsorbate on one side, which is 0.91 per nm².", "search": "The learned potential PET-MAD with D3 and another learned potential proposed poses from 240 starts and 48 further moves. DFT took a few steps in 10 trials, and went on to relax 3. The search was for the whole molecule, and didn't look for its reactions, whose products may lie much lower. Starts were put in contact, so a barrier may lie between the gas and a structure here.", "known_errors": "Against 16 measured energies of NH₃ and small organic molecules on Cu, Ag, Au and Pt, r²SCAN+rVV10 failed our check. It missed them by 0.22 eV on average (31% of their mean), always binding too strongly, and changes between like cases by 0.22 eV (42%). The other methods' errors in the energies were 11% in rev-vdW-DF2, 34% in vdW-DF2 and 55% in RPBE (4 cases). None of those adsorbates had F. Against the RPA on its own structures, on Cu, Ru, Mo and TiN, r²SCAN+rVV10 bound molecules more strongly by 0.42 eV on average (44%, in 38 cases), and atoms and radicals by 0.45 eV (12%, in 17). rev-vdW-DF2 did so by 21% and 13%. In 70 random cases, two searches that were at least as thorough as this one differed by over 0.05 eV in five (by up to 1.2 eV, or about 50%), and in a sixth only one of them found a minimum with the molecule whole. So a lower structure is missed in a few per cent or more. In 25 cases, 1.3 to 2 times the area moved the energy by 0.02 eV on average (1%), and 0.19 at most. On ten metallic faces two more held layers moved CO's and O's energies by 0.06 eV on average (2%), and by 0.13 at most.", "adsorption_energy_eV": {"r²SCAN+rVV10": -1.8, "rev-vdW-DF2": -1.74, "vdW-DF2": -1.62, "r²SCAN+rVV10 in VASP": -1.84}, "agreement": "The 3 functionals agree on the sign. They span 0.18 eV, or 10% of r²SCAN+rVV10's value.", "log10_of_the_desorption_rate_per_s": {"about": "Only an estimate, which takes the binding energy for the barrier. Its prefactor of 1e16 per second is assumed, and could be off by two or three powers of ten. Each 0.1 eV of error in the energy is about another, and r²SCAN+rVV10 mostly binds too strongly, so the true rate is probably higher, and may lie outside the range. A reaction may come first.", "150 °C": {"r²SCAN+rVV10": -5, "range_over_the_functionals": [-5, -3]}, "300 °C": {"r²SCAN+rVV10": 0, "range_over_the_functionals": [0, 2]}}, "in_r²SCAN+rVV10": {"geometry": {"about": "A bond here is a distance within 0.4 Å of the sum of two covalent radii, or 0.3 Å with H.", "binding": "2 of its O are each bonded to 1 Al of the surface; 1 of its C is bonded to 1 Al of the surface.", "bonds_to_the_surface": {"adsorbate O (which had bonds to 1 C) to surface Al": {"ang": [1.8], "bond_index_ICOBI": [0.52]}, "adsorbate O (which had bonds to 1 C and 1 H) to surface Al": {"ang": [2.01], "bond_index_ICOBI": [0.34]}, "adsorbate C (which had bonds to 2 C and 1 O) to surface Al": {"ang": [2.16], "bond_index_ICOBI": [0.57]}}, "height_of_its_lowest_O_over_the_outermost_Al_ang": 1.97, "its_most_changed_bonds_free_and_adsorbed_ang": {"C–O": [[1.307, 1.496], [1.233, 1.324]], "C–C": [[1.363, 1.477], [1.428, 1.345], [1.541, 1.508], [1.518, 1.516]], "O–H": [[1.011, 0.971]]}, "largest_move_in_the_slab_but_for_H_ang": {"Al": 0.33}, "shortest_distance_to_its_periodic_images_ang": 5.1}, "parts_of_the_energy_eV": {"straining_the_slab": 0.27, "straining_the_adsorbate": 3.36, "between_its_periodic_images_without_the_slab": 0.0, "joining_the_two_in_those_shapes": -5.43}, "rVV10's_term_within_the_whole_eV": -0.48, "bader_charges_e": {"warning": "Some basins in these runs were ill defined or lay off the nuclei, so these charges are less sure than usual.", "net_on_the_adsorbate's_atoms": -1.82, "at_its_closest_bonds_before_and_after": {"adsorbate O (which had bonds to 1 C)": [-1.15, -1.42], "adsorbate O (which had bonds to 1 C and 1 H)": [-1.16, -1.24], "adsorbate C (which had bonds to 2 C and 1 O)": [0.7, -0.08], "surface Al": [0.01, 0.8]}}, "dipole_of_the_free_adsorbate_debye": 0.79, "work_function_clean_and_covered_eV": [4.17, 4.46], "structure": {"about": "In Å, from the slab's nearest atom, with z along the outward normal.", "cell_ang": [[11.281, 0.0, 0.0], [-5.641, 9.77, 0.0], [0.0, 0.0, 28.0]], "adsorbate": ["O -0.09 0.20 1.79", "C 0.75 -0.19 2.73", "C 1.16 -1.46 2.93", "C 0.68 -2.61 2.14", "O -0.80 -2.54 1.92", "C 0.88 -3.86 2.96", "F 2.19 -4.11 3.13", "F 0.32 -4.96 2.41", "F 0.34 -3.77 4.20", "C 1.19 0.93 3.63", "F 1.79 1.92 2.92", "F 0.14 1.50 4.25", "F 2.06 0.54 4.57", "H 1.86 -1.65 3.73", "H -1.20 -1.92 2.56"], "nearest_atoms_of_the_slab": ["Al 0.00 0.00 0.00", "Al -1.43 -2.55 0.01", "Al 1.46 -2.59 0.13", "Al 0.00 -5.00 -0.34", "Al 1.43 2.40 -0.29", "Al -1.43 2.40 -0.27", "Al -2.84 -0.09 -0.22", "Al 2.84 -4.98 -0.25", "Al 2.83 -0.11 -0.24", "Al 1.42 -7.43 -0.23", "Al -2.81 -4.97 -0.23"]}}, "as_the_other_functionals_relaxed_it": {"rev-vdW-DF2": {"lattice_longer_by_percent": 1.3, "bond_from_its_O_to_Al_ang": 1.81}, "vdW-DF2": {"lattice_longer_by_percent": 2.6, "bond_from_its_O_to_Al_ang": 1.81}}, "orbital_levels_from_the_vacuum_eV": {"about": "An empty level within 1.2 eV of the vacuum is left out.", "r²SCAN+rVV10": {"free_adsorbate": {"highest_filled": -7.6, "lowest_empty": -3.84}}}, "runs_below": "They are those on the slab with its adsorbate, and any that ran out of memory. The references' had like inputs, and are left out with their warnings. The first steps were stopped after six on purpose, which our DFT code can call a failure.", "run_times": ["relaxations with a learned potential, and not DFT (79 atoms): 19 s on one shared H100.", "search for poses with the learned potential PET-MAD-S 1.6.0 and D3 (79 atoms): 1,141 s on 16 vCPUs (AMD EPYC).", "r²SCAN+rVV10 first steps from several poses in our DFT code, 3 runs (79 atoms): 283 to 343 s each on 8 vCPUs (AMD EPYC, Intel Xeon).", "r²SCAN+rVV10 relaxation in our DFT code, 3 runs (79 atoms): 199 to 391 s each on 8 vCPUs (Intel Xeon).", "r²SCAN+rVV10 single point in our DFT code (79 atoms): 228 s on 8 vCPUs (AMD EPYC).", "rev-vdW-DF2 relaxation in our DFT code (79 atoms): 132 s on 8 vCPUs (AMD EPYC).", "rev-vdW-DF2 single point in our DFT code (79 atoms): 140 s on 8 vCPUs (Intel Xeon).", "vdW-DF2 relaxation in our DFT code (79 atoms): 583 s on 8 vCPUs (Intel Xeon).", "vdW-DF2 single point in our DFT code (79 atoms): 52 s on 8 vCPUs (AMD EPYC)."]}